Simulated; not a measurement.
{"formula": "K6O3Cl", "space_group": "P2_1/m", "property": "band gap", "method": {"name": "HSE06, without phonons or spin–orbit coupling", "program": "dft", "known_error": "We have no test on such magnets, and in our tests on 44 magnetic insulators of 3d metals HSE06 missed the measured gap by 0.7 eV on average."}, "notes": ["The least direct gap is taken within one spin.", "Coordinates of k are in the reciprocal axes of the conventional cell.", "The remaining notes are on the crystal's structure and ground state.", "Without a U, r²SCAN+rVV10 can turn an insulating oxide or halide with moments into a metal.", "r²SCAN+rVV10 can give a metal moments that are too large, or that the real one lacks, and can choose the wrong order."], "structure": {"cell": {"a": 10.669, "b": 4.105, "c": 10.933, "beta": 105.86}, "sites": [["K", "2e", 0.0385, 0.25, 0.4086], ["K", "2e", 0.1135, 0.25, 0.9679], ["K", "2e", 0.3506, 0.25, 0.562], ["K", "2e", 0.5712, 0.25, 0.9178], ["K", "2e", 0.7599, 0.25, 0.2255], ["K", "2e", 0.8127, 0.25, 0.731], ["O", "2e", 0.0182, 0.25, 0.1672], ["O", "2e", 0.3341, 0.25, 0.9186], ["O", "2e", 0.8195, 0.25, 0.4854], ["Cl", "2e", 0.4243, 0.25, 0.3014]], "relaxed_in": "r²SCAN+rVV10", "starting_structure": "a calculated one from the Alexandria database"}, "values": {"band_gap_eV": 0.11, "gap_type": "indirect", "valence_top_at": "zone-boundary point k = (0.5, 0.5, −0.5)", "conduction_bottom_at": "Γ", "least_direct_gap_eV": 0.18, "least_direct_gap_at": "Γ", "sizes_of_the_largest_moments_within_atomic_spheres_μB": {"O": 0.49}}, "ground_state": {"method": "r²SCAN+rVV10", "program": "dft", "energy_above_hull_meV_per_atom": 62, "band_gap_eV": 0.0, "magnetic_order": "ferromagnetic"}, "notes_on_the_results": {"notes": ["Both edges belong to the minority spin."]}, "run_times": {"this_property": ["HSE06 single point with band energies, 2 runs (20 atoms, 36 k-points, spin-polarised): 1.7 min (bands at 8 k-points) and 1.7 min (bands at 5 k-points) on 32 vCPUs (Intel Xeon)."]}}